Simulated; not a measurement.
{"formula": "Ba2SeS", "space_group": "R-3m", "property": "point defect", "of": {"defect": "S vacancy"}, "method": {"name": "r²SCAN+rVV10 supercell at one k-point, searched from several starting structures in PBEsol, corrected for its size, and set against HSE06's band edges", "program": "VASP 6.6.1, with our DFT code for the band edges and the permittivity, and pydefect 0.10.1 for the correction", "known_error": "Seven anion vacancies' levels were 0.6 eV from measured ones on average; formation energies were 0.5 eV off for Schottky and Frenkel pairs, nearly all in halides, and a like calculation of neutral oxygen vacancies was 0.8 eV off."}, "notes": ["Charges from +2 to 0 were calculated, in a supercell of 48 atoms whose images lie 12.2 Å apart. There, at one mean-value k-point, away from Γ, VASP relaxed five defect structures with PBEsol, and then, with r²SCAN+rVV10, the best at each charge that the defect held. A relaxation stops, often at its first step in the second functional, once it is predicted to gain under 4 meV more in the first or 8 meV in the second, and that gain is counted. One that runs out of steps may have up to 50 meV left. The size correction (after Kumagai and Oba) uses a static permittivity of 12.3 to 12.4 by axis.", "The remaining notes are on the crystal's structure and ground state.", "The gap in r²SCAN+rVV10 is typically 20 to 30% too narrow, by our tests."], "caution": "Some of these results are doubtful; see the notes after them.", "structure": {"cell": {"a": 4.595, "c": 22.526}, "sites": [["Ba", "6c", 0, 0, 0.2473], ["Se", "3a", 0, 0, 0], ["S", "3b", 0, 0, 0.5]], "relaxed_in": "r²SCAN+rVV10", "starting_structure": "a calculated one from the Alexandria database"}, "values": {"host_band_gap_eV": 2.9, "stable_charges": [2, 1, 0], "further_charges_may_be_stable": true, "transition_levels": [{"charges": "+2/+1", "above_valence_band_eV": 1.53, "below_conduction_band_eV": 1.37}, {"charges": "+1/0", "above_valence_band_eV": 2.81, "below_conduction_band_eV": 0.09}], "formation_energy_with_fermi_level_at_valence_band_top_eV": {"+2": -3.83, "+1": -2.29, "0": 0.52}, "formation_energy_with_fermi_level_in_mid_gap_eV": -0.92, "growth_for_these_energies": {"favours_the_defect": "most", "chemical_potentials_from_elements_at_0_K_eV": {"S": -4.9}, "in_equilibrium_with": ["elemental Ba", "solid BaS from the Materials Project"]}, "opposite_growth": {"chemical_potentials_from_elements_at_0_K_eV": {"S": -0.24}, "in_equilibrium_with": ["solid BaS from the Materials Project", "solid BaSe from the Materials Project", "solid BaSe₃ from the Materials Project"], "adds_to_formation_energy_eV": 4.65}, "unpaired_electrons": {"+2": 0, "+1": 1, "0": 0}, "capture_of_a_carrier": {"charge_before": 1, "captures": "hole", "zero_phonon_line_eV": 1.53, "relaxation_energy_eV": 0.57, "mean_phonon_energy_meV": 16, "huang_rhys_factor": 34.8, "classical_barrier_to_nonradiative_capture_eV": 0.41, "emission_peak_if_radiative_eV": 0.96, "emission_width_at_300_K_eV": 0.41}}, "ground_state": {"method": "r²SCAN+rVV10", "program": "our DFT code", "energy_above_hull_meV_per_atom": 4, "magnetic_order": "none"}, "notes_on_the_results": {"notes": ["Aligned by the mean electrostatic potential, HSE06's valence-band top lies 0.35 eV below r²SCAN+rVV10's, and its conduction-band bottom 0.28 eV above r²SCAN+rVV10's, whose gap is 2.27 eV with the supercell's settings. Unless it is said below, a deep level stays put while those edges move, so its depth changes by that edge's shift.", "At a charge of +2, its 6 nearest Ba (at first 3.21 Å away) move about 0.2 Å outwards. At a charge of +1, with one unpaired electron and 74% of the atoms' spin on six Ba, its 6 nearest Ba (at first 3.21 Å away) move about 0.1 Å outwards. At a charge of 0, its 6 nearest Ba (at first 3.21 Å away) move by under 0.05 Å on average.", "These energies put the crystal 4 meV per atom above its competing phases of other formulas, which is within the functional's error, so it is taken as level with them, which narrows the chemical potentials' range or fixes them.", "At a charge of +1 the defect can capture a hole from the valence-band top, which frees 1.53 eV. The atoms then move, by 4.0 amu^½ Å in mass-weighted distance, and give 0.57 eV to phonons, so the emission peaks at 0.96 eV. Of that relaxation, 0.21 eV is the correction for the cell's size, mostly for the ions' polarisation beyond it. The motion and its forces are only those within the cell. By the forces that set off that motion, the phonons' mean energy is 16 meV, and so the Huang–Rhys factor is 35. That makes the band 0.23 eV wide at half its height in the cold, and 0.41 eV at 300 K. The two states' parabolas cross 0.41 eV up, which is the classical barrier to capture without light. Any error in HSE06's gap passes into these energies. Stiff modes rule the phonons' mean energy, so the Huang–Rhys factor is a lower bound. In our tests in GaN, this method's emission peaks were 0.15 to 0.9 eV too low.", "No run was made at a negative charge, since the search stops where PBEsol shows no level of the defect's own for more electrons, so such a state isn't ruled out.", "With the Fermi level less than 2.29 eV above the valence-band top its energy is below zero, so it would form until it had pushed the Fermi level back.", "HSE06 often makes so wide a gap too narrow, by a few tenths of an eV or, in the widest, by over 2 eV, so levels may lie further from one edge or both than is given, and one just inside the true gap may be missed. The edges' error also passes into the formation energies of charged states, and of those with a shallow or localised carrier."]}, "run_times": {"this_property": ["Our DFT code, r²SCAN single point, 2 runs (4 atoms): 4 s (64 k-points) and 5 s (256 k-points) on 4 vCPUs (AMD EPYC).", "Our DFT code, r²SCAN single point with band energies, 2 runs (4 atoms, 64 k-points): 5 s (bands at 9 k-points) and 6 s (bands at 48 k-points) on 4 vCPUs (AMD EPYC).", "Our DFT code, HSE06 single point (4 atoms, 64 k-points): 10 s on 16 vCPUs (Intel Xeon).", "Our DFT code, r²SCAN single point with band energies (4 atoms, 196 k-points, bands at 4 k-points): 10 s on 4 vCPUs (Intel Xeon).", "Our DFT code, r²SCAN DFPT Γ-point phonons, permittivity and Born charges with their ground state (4 atoms, 108 k-points, further k-points of its own for the field's response): 57 s on 4 vCPUs (Intel Xeon).", "pydefect, finite-size charge corrections, 7 runs: 2 to 3 s each on 4 vCPUs, summing to 15 s.", "Its runs, timed or not, include those on the perfect crystal, and any on an element, but not those behind its hull of competing phases."]}}